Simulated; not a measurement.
{"formula": "BaScOsO6", "space_group": "P312", "property": "relaxed structure and formation energy", "method": {"name": "r²SCAN", "program": "dft", "known_error": "On oxides and halides in our tests, it missed measured formation enthalpies by 0.07 eV per atom and volumes by 1% on average. Its competing phases and elements may have used any of our builds. Put on one zero, their energies agreed within 0.13 meV per atom in nine of ten, but about one magnetic run in fifty ended in another state."}, "notes": ["A learned potential took the relaxation's first steps, and DFT finished it. No distortion of lower symmetry was looked for, except any that an order of spins or orbitals brings, so the crystal may be unstable against one.", "The values with spin–orbit coupling rest on a further run, with no atom moved and the spins started along c. All the others leave it out.", "The hull is built from a list of measured and predicted phases of these elements, in the same method. Most of those were relaxed by a learned potential and then loosely by DFT, which in a few left the potential's cell as it was.", "In our tests the cohesive energies of 22 transition metals missed by 0.4 eV per atom on average, and a compound carries its elements' errors in proportion.", "The states at the Fermi level are averaged over about 0.1 eV.", "The formation energy is relative to bcc Ba, hcp Sc (ferromagnetic in r²SCAN, unlike the real metal; the moments lower that metal by about 40 meV per Sc atom), hcp Os and O₂ molecules.", "Our list of phases has no other structure of this formula, so none was compared.", "Without a U, r²SCAN can turn an insulating oxide or halide with moments into a metal.", "The magnetic orders were compared without spin–orbit coupling, which is strong on Os, and can change which is lowest.", "r²SCAN can give a metal moments that are too large, or that the real one lacks, and can choose the wrong order."], "caution": "Some of these results are doubtful; see the notes after them.", "values": {"formation_energy_eV_per_atom": -2.333, "energy_above_hull_meV_per_atom": 53, "cohesive_energy_eV_per_atom": 5.8, "band_gap_eV": 0.0, "states_at_fermi_level_per_eV_per_atom": 0.34, "unenhanced_sommerfeld_coefficient_mJ_per_K2_per_mol_of_atoms": 0.79, "density_g_per_cm3": 5.58, "volume_Å3_per_atom": 15.5, "magnetic_order": "ferromagnetic", "kind_of_order_is_decided_in_this_method": false, "net_moment_μB_per_formula_unit": 1.0, "formation_energy_with_spin_orbit_eV_per_atom": -2.338, "band_gap_with_spin_orbit_eV": 0.0, "states_at_fermi_level_with_spin_orbit_per_eV_per_atom": 0.36, "dimensions_of_bonding": 3, "is_polar": false, "nearest_neighbours_Å": {"Os–O": 1.88, "Sc–O": 2.09, "Ba–O": 2.7}, "neighbours": {"Ba": "6 O at 2.70 Å [BaO₆ octahedron, angles 83 to 101°]", "Sc": "6 O at 2.09 Å [ScO₆ octahedron, angles 73 to 98°]", "Os": "6 O at 1.88 Å [OsO₆ octahedron, angles 83 to 98°]", "O": "1 Os at 1.88 Å, 1 Sc at 2.09 Å (Os–O–Sc 102°) and 1 Ba at 2.70 Å"}, "shortest_distances_of_other_pairs_Å": {"Sc–Os": 3.09}, "lowest_mixture_of_other_formulas": [{"formula": "Ba2ScOsO6", "space_group": "Fm-3m", "share_of_atoms": 0.37, "formation_energy_eV_per_atom": -2.791, "structure_is_from": "the Materials Project"}, {"formula": "BaOsO5", "space_group": "R32", "share_of_atoms": 0.259, "formation_energy_eV_per_atom": -1.731, "structure_is_from": "our own calculations"}, {"formula": "OsO4", "space_group": "C2/c", "share_of_atoms": 0.185, "formation_energy_eV_per_atom": -1.023, "structure_is_from": "the Materials Project"}, {"formula": "Sc2O3", "space_group": "Ia-3", "share_of_atoms": 0.185, "formation_energy_eV_per_atom": -3.857, "structure_is_from": "the Materials Project"}], "energy_above_that_mixture_meV_per_atom": 53}, "structure": {"cell": {"a": 5.348, "c": 5.632}, "sites": [["Ba", "1a", 0, 0, 0], ["Sc", "1d", "1/3", "2/3", 0.5], ["Os", "1f", "2/3", "1/3", 0.5], ["O", "6l", 0.3997, 0.028, 0.6924]], "relaxed_in": "r²SCAN", "before_relaxation": {"source": "a calculated one from the Alexandria database", "space_group": "P312", "cell": {"a": 5.399, "c": 5.731}, "sites": [["Ba", "1a", 0, 0, 0], ["Sc", "1d", "1/3", "2/3", 0.5], ["Os", "1f", "2/3", "1/3", 0.5], ["O", "6l", 0.3961, 0.0273, 0.6909]]}}, "notes_on_the_results": {"notes": ["Through its 6 O, Ba shares corners with 6 Sc and 6 Os. Through its 6 O, Sc shares edges with 3 Os, and corners with 6 Ba. Through its 6 O, Os shares edges with 3 Sc, and corners with 6 Ba.", "The magnetic order is undecided, since the lowest states are too close to rank with confidence.", "The Os ions lie on a symmetry axis and, by a rough count from the net moment, may have their d level partly filled. Uniform strains that split it led to no clearly lower state, but no run started from a Jahn–Teller distortion that alternates from ion to ion. So r²SCAN could have missed a gap that needs such a distortion, or an order of the orbitals or charges."]}, "run_times": {"relaxation_and_ground_state": ["The learned potential PET-MAD, first guess at the structure, which DFT may not use (9 atoms): 13 s on 4 vCPUs (AMD EPYC).", "r²SCAN single point, 9 runs: from 10 s (9 atoms, 150 k-points, light settings) to 27 s (18 atoms, 75 k-points, spin-polarised, light settings) on 4 vCPUs (Intel Xeon), summing to 2.9 min.", "r²SCAN single point, 7 runs (spin-polarised): from 9 s (9 atoms, 9×9×9 k-mesh) to 3.0 min (36 atoms, 192 k-points) on 16 vCPUs, summing to 4.9 min.", "r²SCAN relaxation, 4 runs (spin-polarised): from 16 s (9 atoms, 7×7×7 k-mesh, 6 steps) to 3.0 min (36 atoms, 64 k-points, 12 steps) on 16 vCPUs (Intel Xeon), summing to 5.2 min.", "r²SCAN single point with band energies, 2 runs (9 atoms, 768 k-points, spin-polarised): 22 s (bands at 11 k-points) and 35 s (bands at 193 k-points) on 16 vCPUs (Intel Xeon).", "r²SCAN single point with density of states (9 atoms, 180 k-points, 1,440-point k-mesh for the density of states, spin-polarised): 9 s on 16 vCPUs (AMD EPYC).", "r²SCAN+SOC single point with density of states (9 atoms, 180 k-points, 1,440-point k-mesh for the density of states): 26 s on 16 vCPUs (AMD EPYC).", "Together these used 3.3 vCPU-hours."]}}